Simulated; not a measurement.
{"formula": "Ca2SnSe4", "space_group": "Pnma", "property": "spin–orbit splittings at the band edges", "method": {"name": "r²SCAN with spin–orbit coupling", "program": "dft", "known_error": "In our tests on 11 semiconductors with no atom heavier than tellurium, r²SCAN's split-off energies were typically 5% under the measured ones (in Carrier and Wei, arXiv:cond-mat/0403409), while its gaps are usually too narrow, and its spin splittings have had only one test against measurement (Sakano et al., arXiv:1205.3005)."}, "notes": ["The bands, and so the gap, were made self-consistent with spin–orbit coupling, with no atom moved.", "The crystal has an inversion, which with time reversal keeps every level twofold, so no band's spins are split.", "Coordinates of k are in the reciprocal axes of the conventional cell.", "The remaining notes are on the crystal's structure and ground state.", "The gap in r²SCAN+rVV10 is typically 20 to 30% too narrow, by our tests.", "With spin–orbit coupling a gap in r²SCAN+rVV10 is usually too narrow, so it needn't be nearer the real one than the gap without."], "caution": "Some of these results are doubtful; see the notes after them.", "structure": {"cell": {"a": 14.447, "b": 8.51, "c": 6.826}, "sites": [["Ca", "4a", 0, 0, 0], ["Ca", "4c", 0.2292, 0.25, 0.4889], ["Sn", "4c", 0.4084, 0.25, 0.9095], ["Se", "4c", 0.0688, 0.25, 0.7446], ["Se", "4c", 0.4072, 0.25, 0.2755], ["Se", "8d", 0.1709, 0.519, 0.2432]], "relaxed_in": "r²SCAN+rVV10", "starting_structure": "a guess, made by putting other elements into another crystal's structure, and relaxing or resizing it with learned potentials"}, "values": {"r²SCAN_gap_without_the_coupling_eV": 2.11, "r²SCAN_gap_with_the_coupling_eV": 2.0, "valence_top_at": "Γ", "conduction_bottom_at": "near k = (0, 0, 0.42)", "valence_spin_splitting_meV": 0, "valence_spin_splitting_coefficient_α_eV_Å": 0, "conduction_spin_splitting_meV": 0, "conduction_spin_splitting_coefficient_α_eV_Å": 0}, "ground_state": {"method": "r²SCAN+rVV10", "program": "dft", "energy_above_hull_meV_per_atom": 37, "magnetic_order": "none"}, "notes_on_the_results": {"notes": ["Without the coupling, the valence edge at Γ has three levels within 168 meV. With it, the second pair of levels there lies 96 meV lower than the first, and the third 433 meV lower. The closest fit to one threefold level has a split-off energy of 359 meV. That doesn't count as a value, since without the coupling another level lies only 186 meV beyond them, and may be among those pairs.", "Without the coupling, the conduction edge isn't a threefold level that lies clear of the other bands, so it gets no split-off energy.", "The remaining notes are on the crystal's structure and ground state.", "The ground state's band edges weren't searched for again with spin–orbit coupling, so its gap with that may be too wide."]}, "run_times": {"this_property": ["r²SCAN single point (28 atoms, 12 k-points): 15 s on 4 vCPUs (AMD EPYC).", "r²SCAN single point (28 atoms, 48 k-points): 17 s on 16 vCPUs (AMD EPYC).", "r²SCAN single point with band energies, 3 runs (28 atoms, 12 k-points): from 14 s (bands at 12 k-points) to 49 s (bands at 72 k-points) on 16 vCPUs (AMD EPYC), summing to 87 s.", "r²SCAN+SOC single point with band energies (28 atoms, 12 k-points, with a search for the band edges over many further k-points): 52 s on 16 vCPUs (AMD EPYC).", "Together these used 43 vCPU-minutes."]}}